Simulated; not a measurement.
{"formula": "Cs3Pu(PO4)2", "space_group": "C2/m", "property": "magnetic ground state among collinear orders", "method": {"name": "r²SCAN+U (U = 1 eV on Pu)", "program": "dft", "known_error": "Our tests don't give its error for the magnetic order of a compound of Np or Pu, and it can choose the wrong order, or give one to a crystal that really has none."}, "notes": ["The moments are spins alone, and a site's is that within a sphere whose radius is about 0.4 of its atom's shortest bond.", "The values with spin–orbit coupling rest on a further run, with no atom moved and the spins started along c. All the others leave it out. A small change in an actinide's spin doesn't show that the coupling matters little.", "The moments on plutonium are the spins alone, without the orbital moment, which opposes the spin and is usually as large or larger. The real moments on plutonium, and their order, may be quite different, or they may vanish. With five 5f electrons plutonium's real moment is about 1 μB at most, and with six it is zero, so a larger spin here doesn't mean a larger real moment.", "With spin–orbit coupling a gap in r²SCAN+U is usually too narrow, so it needn't be nearer the real one than the gap without."], "caution": "Some of these results are doubtful; see the notes after them.", "structure": {"cell": {"a": 10.277, "b": 5.88, "c": 8.566, "beta": 90.35}, "sites": [["Cs", "2a", 0, 0, 0], ["Cs", "4i", 0.3272, 0, 0.2347], ["Pu", "2c", 0, 0, 0.5], ["P", "4i", 0.3378, 0, 0.7162], ["O", "4i", 0.2001, 0, 0.6402], ["O", "4i", 0.3266, 0, 0.8933], ["O", "8j", 0.0869, 0.2847, 0.3379]], "relaxed_in": "r²SCAN+U (U = 1 eV on Pu)", "starting_structure": "a calculated one from the Alexandria database"}, "values": {"magnetic_order": "ferromagnetic", "kind_of_order_is_decided_in_this_method": false, "net_moment_μB_per_formula_unit": 5.0, "magnetisation_T": 0.23, "site_moments_μB": {"Pu": 4.44}, "with_spin_orbit": {"sizes_of_spin_moments_μB": {"Pu": 4.29}, "net_spin_moment_μB_per_formula_unit": 4.85}, "without_it_on_the_same_k_points": {"sizes_of_spin_moments_μB": {"Pu": 4.44}, "net_spin_moment_μB_per_formula_unit": 5.0}, "list_of_orders": [{"order": "parallel spins", "energy_meV_per_magnetic_atom": 0}, {"order": "spins opposed in none of the Pu–Pu pairs at 5.88 Å, none at 5.92 Å and all at 8.57 Å", "energy_meV_per_magnetic_atom": 0.0}, {"order": "spins opposed in none of the Pu–Pu pairs at 5.88 Å, all at 5.92 Å and all at 8.57 Å", "energy_meV_per_magnetic_atom": 0.3}, {"order": "spins opposed in all of the Pu–Pu pairs at 5.88 Å, half at 5.92 Å and all at 8.57 Å", "energy_meV_per_magnetic_atom": 0.3}]}, "ground_state": {"method": "r²SCAN+U", "program": "dft", "energy_above_hull_meV_per_atom": 0}, "notes_on_the_results": {"notes": ["By their coarse meshes of k-points, the list's energies can be several meV off.", "The lowest orders that were compared lie within 1 meV per magnetic atom of each other, so in this method the crystal would order only below about 10 K, if at all, unless other pairs of spins couple more strongly.", "The crystal's relaxation began in space group P-3m1 with 14 atoms in the primitive cell, and didn't keep that symmetry.", "The magnetic order is undecided, since the lowest states are too close to rank with confidence. One of them has opposed spins and no net moment, and the values are for another.", "This is the lowest state found from six collinear starts. The list's distances and energies, per Pu, are from rougher runs with fewer k-points, on the structure relaxed from parallel spins. With the full k-points, and relaxed only where that promised a gain, the best other state lies within 0.1 meV per Pu of it. In the rougher runs, an opposed order at +0.3 meV per Pu has a gap in r²SCAN+U that is 0.06 eV wider than parallel spins'. The list leaves out further states, from +0.3 up.", "The electrons with a U may settle in several states, and this is the lowest that a search found in this cell. The orbitals with a U have less symmetry than the starting structure, and the atoms were free to follow. An order of f orbitals can distort a crystal far more here than it really does. A run that starts from free atoms' orbitals, with high parallel spins, ends instead in a metal. That lies 37 meV per atom above the lowest state that a search of the orbitals finds, with both on a starting guess that a learned potential had relaxed and DFT hadn't."]}}